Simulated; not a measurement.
{"formula": "Ti3Rh", "space_group": "Cmcm", "property": "plasma frequency and Fermi velocity", "method": {"name": "r²SCAN", "program": "The DFT code and BoltzTraP2 26.3.1", "known_error": "In our tests on 28 metals, its plasma frequencies missed the measured ones by 13% in the median and were mostly too high, most of all in the magnets Fe and FeSn, at 1.7 and 2.6 times the measured."}, "notes": ["BoltzTraP2 interpolated the bands from 6765 irreducible k-points. The sums over the Fermi surface are at 300 K, without spin–orbit coupling. The plasma frequency is Drude's, unscreened. All electrons are taken to have one mean free path λ, which isn't calculated. Correlations that make electrons heavier are left out.", "These are the figures of the magnetic order that is given, and can change much with that order.", "The remaining notes are on the crystal's structure and ground state.", "r²SCAN can give a metal moments that are too large, or that the real one lacks, and can choose the wrong order."], "caution": "The crystal's structure or ground state is in some doubt; see the notes after the results.", "values": {"plasma_frequency_eV": 2.88, "rms_fermi_velocity_1e5_m_per_s": 2.75, "resistivity_times_mean_free_path_1e-16_ohm_m2": 18.7, "lowest_plasma_frequency_eV": 2.76, "highest_plasma_frequency_eV": 3.11, "resistivity_times_mean_free_path_along_best_axis_1e-16_ohm_m2": 15.1, "resistivity_times_mean_free_path_along_worst_axis_1e-16_ohm_m2": 21.9}, "structure": {"cell": {"a": 6.395, "b": 8.88, "c": 4.422}, "sites": [["Ti", "4c", 0, 0.1096, 0.25], ["Ti", "8g", 0.2417, 0.3755, 0.25], ["Rh", "4c", 0, 0.6284, 0.25]], "relaxed_in": "r²SCAN", "starting_structure": "a calculated one from the Open Quantum Materials Database"}, "ground_state": {"method": "r²SCAN", "program": "dft", "energy_above_hull_meV_per_atom": 32, "magnetic_order": "antiferromagnetic"}, "notes_on_the_results": {"notes": ["The plasma frequency is 3.11 eV along c, 2.77 along b and 2.76 along a, with a root mean square of 2.88. On their own k-mesh, these sums have 0.66 states per eV and atom at the Fermi level.", "The resistivity times λ is 15.1 × 10⁻¹⁶ Ω m² along c, 20.6 along a and 21.9 along b, with a harmonic mean of 18.7.", "The remaining notes are on the crystal's structure and ground state.", "Another structure of this formula, one built by analogy with a form of Ti₃Ru, in space group Immm, lies 7 meV per atom below the crystal."]}, "run_times": {"this_property": ["r²SCAN single point with band energies, 33 runs (16 atoms, 336 k-points, spin-polarised): from 29 s (bands at 69 k-points) to 82 s (bands at 422 k-points) on 16 vCPUs, summing to 32 min.", "BoltzTraP2, band interpolation and Boltzmann transport, 5 runs (16 atoms, 24 bands): from 5 s (160 irreducible k-points) to 60 s (2,520 irreducible k-points) on 4 vCPUs (AMD EPYC), summing to 98 s.", "BoltzTraP2, band interpolation and Boltzmann transport (16 atoms, 24 bands, 6,765 irreducible k-points): 3.5 min on 32 vCPUs (AMD EPYC).", "Together these used 11 vCPU-hours."]}}